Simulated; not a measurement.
{"formula": "Ti3Ir", "space_group": "Pm-3n", "property": "sound speeds, the Debye temperature, and rough estimates of the thermal conductivity", "method": {"name": "Christoffel's equation for sound, starting from the crystal as relaxed in rev-vdW-DF2", "program": "VASP 6.6.1", "in_general": "The elastic constants, from strained cells in the ground state's own method, give the speeds and the Debye temperature. Cahill's model gives the conductivity of a glass, and Slack's formula a rough one for the crystal, with no scattering calculated and the anharmonicity guessed from Poisson's ratio. In our test on 51 measured crystals, with r²SCAN's elastic constants, Slack's was typically off by a factor of 2.6, either way. The ground state's own program gives the stresses. Our own scripts fit the elastic constants to them, and apply the published formulas."}, "structure": {"cell": {"a": 4.981}, "sites": [["Ti", "6c", 0.25, 0, 0.5], ["Ir", "2a", 0, 0, 0]], "relaxed_in": "rev-vdW-DF2", "starting_structure": "a measured one from the Crystallography Open Database"}, "values": {"longitudinal_sound_speed_of_a_polycrystal_in_km/s": null, "shear_sound_speed_of_a_polycrystal_in_km/s": null, "Debye_mean_of_the_sound_speeds_in_km/s": null, "highest_sound_speed_in_any_direction_in_km/s": null, "lowest_sound_speed_in_any_direction_in_km/s": null, "acoustic_impedance_of_a_polycrystal_in_MRayl": null, "Debye_temperature_from_the_elastic_constants_in_K": null, "least_lattice_thermal_conductivity_at_300_K_by_Cahill's_model_in_W/(m_K)": null, "lattice_thermal_conductivity_at_300_K_by_Slack's_formula_in_W/(m_K)": null}, "notes_on_the_results": {"notes": ["Sound, from the elastic constants by VASP's rev-vdW-DF2: not settled. Two cells with opposite strains lie on average 0.92 meV per atom lower than they would if their stress were linear in the strain, so the stresses give no reliable elastic constants. That happens where a strain of that size tips the atoms towards another arrangement."]}, "run_times": {"this_calculation": ["The learned potential PET-OMat, finite-difference Hessian to precondition DFT's relaxation, 3 runs (8 atoms): 1 to 7 s each on 4 vCPUs, summing to 15 s.", "VASP, rev-vdW-DF2 relaxation in a fixed cell for the elastic constants, 3 runs (8 atoms, 14×14×14 k-mesh): from 3.3 min (1 step) to 52 min (6 steps) on 16 vCPUs (AMD EPYC), summing to 82 min.", "VASP, rev-vdW-DF2 single point for the elastic constants (8 atoms, 14×14×14 k-mesh): 3.3 min on 16 vCPUs (AMD EPYC).", "Together these used 23 vCPU-hours."]}}